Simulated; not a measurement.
{"material": "amorphous Dy₀.₆Ga₀.₄O₁.₅ on 4H-SiC", "family": "amorphous insulators on GaN and silicon carbide", "design": {"channel": "4H-SiC", "host": "Dy", "guest": "Ga", "share": 0.4, "nitrogen": 0}, "what": "one periodic stack of amorphous Dy₀.₆Ga₀.₄O₁.₅ and 4H-SiC(0001), with two interfaces", "formula": "Dy24Ga16C120H24O72Si120", "method": "Quenched from the melt with the learned potential PET-MAD, and partly relaxed in r²SCAN (our DFT code) with the channel's inner planes held. The barriers use this stack's line-up, HSE06 edges for the channel, and dielectric-dependent PBE0 edges for the vibrating glass. The channel is two mirrored halves, whose backs are capped with hydrogen and face each other across a gap.", "check_against_measurements": {"summary": "Barriers for holes were compared with 18 photoemission values from three groups, mostly of simple oxides on GaN. A change of insulator within one group's values was 0.63 eV off, against 1.03 eV for predicting no change, but among the metal oxides alone it was hardly better than predicting no change. Barriers for electrons failed the same check (1.6 eV off, no better than no change), and oxynitrides, the interface's own dipole and the other properties are unchecked.", "properties": {"barrier for holes": {"bar": "missed, with an error in a change of 0.63 eV, where 0.5 was allowed and predicting no change gives 1.03", "least_change_taken_as_resolved": "0.65 eV"}}, "failed": {"barrier for electrons": "an error in a change of 1.63 eV, against a bar of 0.50 and 1.60 for predicting no change"}}, "known_limit": "Against 12 measured cases on GaN and SiC, ten of this method's conduction edges were within about 0.8 eV, as often high as low. MgO's was about 3 eV too low, and that of an oxide of Al and Ti 1.5 eV too high. So a change in the barrier for electrons between insulators was no better than predicting none. Where our DFT code holds a lanthanide's 4f shell in the core, it uses pslibrary's PAW files with an added f projector. That projector was set by agreement with VASP, so a repeat in VASP isn't wholly independent.", "caveats": ["The learned potential treated Dy as Y. DFT has Dy with its 4f shell in the core, so the edges leave out any 4f levels.", "By our own rule, a cell is partly crystallised if its cations' strongest Bragg peak is over half a perfect crystal's. Glassy ones have 0.15 to 0.4 of it, and some lie between.", "The hybrid's gaps of these glasses can miss those of real films by about 2 eV either way. Silica's is 9.9 eV against a measured 8.9 (Afanas'ev and Stesmans, 2000), and MgO's barriers on GaN are 2.3 eV for holes and 0.1 for electrons, against a measured 1.2 and 2.8 (Supardan and colleagues, 2019)."], "quench_ps": 14.1, "partly_crystallised": false, "strongest_bragg_peak_of_the_cations": 0.239, "barriers_ev": {"electrons": -0.804, "holes": 2.996}, "r2scan_gap_at_one_k_point_ev": 1.543, "largest_force_left_ev_angstrom": 0.08, "structure_from_learned_potential": {"lattice_angstrom": [[9.228, 5.328, 0.0], [-9.228, 5.328, 0.0], [0.0, 0.0, 45.073]], "sites_fractional": [["Si", 0.9981, 0.493, 0.608], ["Si", 0.1656, 0.8333, 0.608], ["Si", 0.0071, 0.0085, 0.6077], ["Si", 0.1732, 0.3349, 0.6072], ["Si", 0.3318, 0.6634, 0.6085], ["Si", 0.3382, 0.1711, 0.6079], ["Si", 0.5057, 0.5031, 0.6099], ["Si", 0.6703, 0.8353, 0.6088], ["Si", 0.4974, 0.9992, 0.6083], ["Si", 0.6679, 0.3366, 0.6088], ["Si", 0.8372, 0.6723, 0.6085], ["Si", 0.8271, 0.1633, 0.6076], ["C", 0.1654, 0.6644, 0.5947], ["C", 0.333, 0.9998, 0.5941], ["C", 0.172, 0.17, 0.5931], ["C", 0.3385, 0.5022, 0.5943], ["C", 0.5006, 0.8329, 0.5952], ["C", 0.5042, 0.3378, 0.5943], ["C", 0.6694, 0.6691, 0.5947], ["C", 0.8346, 0.0009, 0.5942], ["C", 0.6636, 0.1676, 0.5942], ["C", 0.835, 0.5024, 0.5949], ["C", 0.0017, 0.8373, 0.5941], ["C", 0.9998, 0.3286, 0.5941], ["Si", 0.1664, 0.6662, 0.5525], ["Si", 0.3332, 0.9999, 0.5523], ["Si", 0.1675, 0.1672, 0.5518], ["Si", 0.3346, 0.5005, 0.5524], ["Si", 0.5, 0.8331, 0.5527], ["Si", 0.5008, 0.3344, 0.5525], ["Si", 0.6668, 0.6669, 0.5526], ["Si", 0.8335, 1.0, 0.5523], ["Si", 0.6657, 0.1669, 0.5523], ["Si", 0.8334, 0.5005, 0.5525], ["Si", 0.0002, 0.834, 0.5523], ["Si", 0.9999, 0.3323, 0.5522], ["C", 0.1667, 0.5, 0.5383], ["C", 0.3333, 0.8333, 0.5383], ["C", 0.1667, 1.0, 0.5383], ["C", 0.3333, 0.3333, 0.5383], ["C", 0.5, 0.6667, 0.5383], ["C", 0.5, 0.1667, 0.5383], ["C", 0.6667, 0.5, 0.5383], ["C", 0.8333, 0.8333, 0.5383], ["C", 0.6667, 1.0, 0.5383], ["C", 0.8333, 0.3333, 0.5383], ["C", 0.0, 0.6667, 0.5383], ["C", 0.0, 0.1667, 0.5383], ["Si", 0.1667, 0.5, 0.4963], ["Si", 0.3333, 0.8333, 0.4963], ["Si", 0.1667, 1.0, 0.4963], ["Si", 0.3333, 0.3333, 0.4963], ["Si", 0.5, 0.6667, 0.4963], ["Si", 0.5, 0.1667, 0.4963], ["Si", 0.6667, 0.5, 0.4963], ["Si", 0.8333, 0.8333, 0.4963], ["Si", 0.6667, 1.0, 0.4963], ["Si", 0.8333, 0.3333, 0.4963], ["Si", 0.0, 0.6667, 0.4963], ["Si", 0.0, 0.1667, 0.4963], ["C", 0.1667, 0.6667, 0.4823], ["C", 0.3333, 0.0, 0.4823], ["C", 0.1667, 0.1667, 0.4823], ["C", 0.3333, 0.5, 0.4823], ["C", 0.5, 0.8333, 0.4823], ["C", 0.5, 0.3333, 0.4823], ["C", 0.6667, 0.6667, 0.4823], ["C", 0.8333, 0.0, 0.4823], ["C", 0.6667, 0.1667, 0.4823], ["C", 0.8333, 0.5, 0.4823], ["C", 0.0, 0.8333, 0.4823], ["C", 0.0, 0.3333, 0.4823], ["Si", 0.1667, 0.6667, 0.4404], ["Si", 0.3333, 0.0, 0.4404], ["Si", 0.1667, 0.1667, 0.4404], ["Si", 0.3333, 0.5, 0.4404], ["Si", 0.5, 0.8333, 0.4404], ["Si", 0.5, 0.3333, 0.4404], ["Si", 0.6667, 0.6667, 0.4404], ["Si", 0.8333, 0.0, 0.4404], ["Si", 0.6667, 0.1667, 0.4404], ["Si", 0.8333, 0.5, 0.4404], ["Si", 0.0, 0.8333, 0.4404], ["Si", 0.0, 0.3333, 0.4404], ["C", 1.0, 0.5, 0.4266], ["C", 0.1667, 0.8333, 0.4266], ["C", 0.0, 0.0, 0.4266], ["C", 0.1667, 0.3333, 0.4266], ["C", 0.3333, 0.6667, 0.4266], ["C", 0.3333, 0.1667, 0.4266], ["C", 0.5, 0.5, 0.4266], ["C", 0.6667, 0.8333, 0.4266], ["C", 0.5, 1.0, 0.4266], ["C", 0.6667, 0.3333, 0.4266], ["C", 0.8333, 0.6667, 0.4266], ["C", 0.8333, 0.1667, 0.4266], ["Si", 1.0, 0.5, 0.3845], ["Si", 0.1667, 0.8333, 0.3845], ["Si", 0.0, 0.0, 0.3845], ["Si", 0.1667, 0.3333, 0.3845], ["Si", 0.3333, 0.6667, 0.3845], ["Si", 0.3333, 0.1667, 0.3845], ["Si", 0.5, 0.5, 0.3845], ["Si", 0.6667, 0.8333, 0.3845], ["Si", 0.5, 1.0, 0.3845], ["Si", 0.6667, 0.3333, 0.3845], ["Si", 0.8333, 0.6667, 0.3845], ["Si", 0.8333, 0.1667, 0.3845], ["C", 0.1667, 0.6667, 0.3706], ["C", 0.3333, 0.0, 0.3706], ["C", 0.1667, 0.1667, 0.3706], ["C", 0.3333, 0.5, 0.3706], ["C", 0.5, 0.8333, 0.3706], ["C", 0.5, 0.3333, 0.3706], ["C", 0.6667, 0.6667, 0.3706], ["C", 0.8333, 0.0, 0.3706], ["C", 0.6667, 0.1667, 0.3706], ["C", 0.8333, 0.5, 0.3706], ["C", 0.0, 0.8333, 0.3706], ["C", 0.0, 0.3333, 0.3706], ["H", 0.1667, 0.6667, 0.3468], ["H", 0.3333, 0.0, 0.3468], ["H", 0.1667, 0.1667, 0.3468], ["H", 0.3333, 0.5, 0.3468], ["H", 0.5, 0.8333, 0.3468], ["H", 0.5, 0.3333, 0.3468], ["H", 0.6667, 0.6667, 0.3468], ["H", 0.8333, 0.0, 0.3468], ["H", 0.6667, 0.1667, 0.3468], ["H", 0.8333, 0.5, 0.3468], ["H", 0.0, 0.8333, 0.3468], ["H", 0.0, 0.3333, 0.3468], ["Si", 0.9992, 0.5045, 0.0004], ["Si", 0.166, 0.8347, 0.9998], ["Si", 0.9985, 0.0023, 0.9972], ["Si", 0.1615, 0.3352, 0.9975], ["Si", 0.3302, 0.668, 0.0019], ["Si", 0.3313, 0.1672, 0.9988], ["Si", 0.4964, 0.4973, 0.9991], ["Si", 0.664, 0.8312, 0.9997], ["Si", 0.4972, 0.9978, 0.0018], ["Si", 0.6665, 0.336, 0.9985], ["Si", 0.8328, 0.672, 0.9995], ["Si", 0.8291, 0.1662, 0.9988], ["C", 0.1645, 0.6682, 0.0148], ["C", 0.3314, 0.0008, 0.0142], ["C", 0.1637, 0.1688, 0.012], ["C", 0.3293, 0.4987, 0.0131], ["C", 0.4995, 0.8325, 0.0148], ["C", 0.4994, 0.3327, 0.0133], ["C", 0.664, 0.666, 0.0137], ["C", 0.8316, 0.9996, 0.0126], ["C", 0.6647, 0.1684, 0.0134], ["C", 0.8314, 0.5026, 0.0131], ["C", 0.9997, 0.8375, 0.0133], ["C", 0.9966, 0.3345, 0.0131], ["Si", 0.166, 0.6669, 0.0562], ["Si", 0.3328, 0.0003, 0.0558], ["Si", 0.1658, 0.167, 0.0548], ["Si", 0.3323, 0.499, 0.0554], ["Si", 0.5003, 0.8331, 0.0563], ["Si", 0.5001, 0.3331, 0.0553], ["Si", 0.6663, 0.6666, 0.0556], ["Si", 0.8335, 0.9998, 0.0551], ["Si", 0.6666, 0.1676, 0.0556], ["Si", 0.8327, 0.5003, 0.0555], ["Si", 1.0, 0.8346, 0.0553], ["Si", 0.9997, 0.3334, 0.0553], ["C", 0.1667, 0.5, 0.0697], ["C", 0.3333, 0.8333, 0.0697], ["C", 0.1667, 1.0, 0.0697], ["C", 0.3333, 0.3333, 0.0697], ["C", 0.5, 0.6667, 0.0697], ["C", 0.5, 0.1667, 0.0697], ["C", 0.6667, 0.5, 0.0697], ["C", 0.8333, 0.8333, 0.0697], ["C", 0.6667, 1.0, 0.0697], ["C", 0.8333, 0.3333, 0.0697], ["C", 0.0, 0.6667, 0.0697], ["C", 0.0, 0.1667, 0.0697], ["Si", 0.1667, 0.5, 0.1117], ["Si", 0.3333, 0.8333, 0.1117], ["Si", 0.1667, 1.0, 0.1117], ["Si", 0.3333, 0.3333, 0.1117], ["Si", 0.5, 0.6667, 0.1117], ["Si", 0.5, 0.1667, 0.1117], ["Si", 0.6667, 0.5, 0.1117], ["Si", 0.8333, 0.8333, 0.1117], ["Si", 0.6667, 1.0, 0.1117], ["Si", 0.8333, 0.3333, 0.1117], ["Si", 0.0, 0.6667, 0.1117], ["Si", 0.0, 0.1667, 0.1117], ["C", 0.1667, 0.6667, 0.1257], ["C", 0.3333, 0.0, 0.1257], ["C", 0.1667, 0.1667, 0.1257], ["C", 0.3333, 0.5, 0.1257], ["C", 0.5, 0.8333, 0.1257], ["C", 0.5, 0.3333, 0.1257], ["C", 0.6667, 0.6667, 0.1257], ["C", 0.8333, 0.0, 0.1257], ["C", 0.6667, 0.1667, 0.1257], ["C", 0.8333, 0.5, 0.1257], ["C", 0.0, 0.8333, 0.1257], ["C", 0.0, 0.3333, 0.1257], ["Si", 0.1667, 0.6667, 0.1676], ["Si", 0.3333, 0.0, 0.1676], ["Si", 0.1667, 0.1667, 0.1676], ["Si", 0.3333, 0.5, 0.1676], ["Si", 0.5, 0.8333, 0.1676], ["Si", 0.5, 0.3333, 0.1676], ["Si", 0.6667, 0.6667, 0.1676], ["Si", 0.8333, 0.0, 0.1676], ["Si", 0.6667, 0.1667, 0.1676], ["Si", 0.8333, 0.5, 0.1676], ["Si", 0.0, 0.8333, 0.1676], ["Si", 0.0, 0.3333, 0.1676], ["C", 1.0, 0.5, 0.1814], ["C", 0.1667, 0.8333, 0.1814], ["C", 0.0, 0.0, 0.1814], ["C", 0.1667, 0.3333, 0.1814], ["C", 0.3333, 0.6667, 0.1814], ["C", 0.3333, 0.1667, 0.1814], ["C", 0.5, 0.5, 0.1814], ["C", 0.6667, 0.8333, 0.1814], ["C", 0.5, 1.0, 0.1814], ["C", 0.6667, 0.3333, 0.1814], ["C", 0.8333, 0.6667, 0.1814], ["C", 0.8333, 0.1667, 0.1814], ["Si", 1.0, 0.5, 0.2234], ["Si", 0.1667, 0.8333, 0.2234], ["Si", 0.0, 0.0, 0.2234], ["Si", 0.1667, 0.3333, 0.2234], ["Si", 0.3333, 0.6667, 0.2234], ["Si", 0.3333, 0.1667, 0.2234], ["Si", 0.5, 0.5, 0.2234], ["Si", 0.6667, 0.8333, 0.2234], ["Si", 0.5, 1.0, 0.2234], ["Si", 0.6667, 0.3333, 0.2234], ["Si", 0.8333, 0.6667, 0.2234], ["Si", 0.8333, 0.1667, 0.2234], ["C", 0.1667, 0.6667, 0.2374], ["C", 0.3333, 0.0, 0.2374], ["C", 0.1667, 0.1667, 0.2374], ["C", 0.3333, 0.5, 0.2374], ["C", 0.5, 0.8333, 0.2374], ["C", 0.5, 0.3333, 0.2374], ["C", 0.6667, 0.6667, 0.2374], ["C", 0.8333, 0.0, 0.2374], ["C", 0.6667, 0.1667, 0.2374], ["C", 0.8333, 0.5, 0.2374], ["C", 0.0, 0.8333, 0.2374], ["C", 0.0, 0.3333, 0.2374], ["H", 0.1667, 0.6667, 0.2612], ["H", 0.3333, 0.0, 0.2612], ["H", 0.1667, 0.1667, 0.2612], ["H", 0.3333, 0.5, 0.2612], ["H", 0.5, 0.8333, 0.2612], ["H", 0.5, 0.3333, 0.2612], ["H", 0.6667, 0.6667, 0.2612], ["H", 0.8333, 0.0, 0.2612], ["H", 0.6667, 0.1667, 0.2612], ["H", 0.8333, 0.5, 0.2612], ["H", 0.0, 0.8333, 0.2612], ["H", 0.0, 0.3333, 0.2612], ["O", 0.3268, 0.6789, 0.9654], ["O", 0.4574, 0.6316, 0.8211], ["Ga", 0.3775, 0.876, 0.8862], ["Dy", 0.3481, 0.4381, 0.6812], ["O", 0.3453, 0.0386, 0.7644], ["O", 0.9505, 0.8564, 0.7794], ["Ga", 0.0841, 0.0865, 0.7224], ["Ga", 0.1171, 0.2855, 0.7804], ["Dy", 0.7748, 0.2778, 0.8746], ["Dy", 0.494, 0.8134, 0.6745], ["Dy", 0.7807, 0.4218, 0.8043], ["O", 0.0505, 0.4124, 0.7804], ["Ga", 0.786, 0.0928, 0.7269], ["O", 0.6091, 0.9709, 0.7121], ["O", 0.8278, 0.11, 0.8861], ["O", 0.6497, 0.8196, 0.9626], ["O", 0.6759, 0.3391, 0.9609], ["O", 0.1689, 0.3736, 0.8933], ["O", 0.1081, 0.0638, 0.8819], ["O", 0.7792, 0.8218, 0.8978], ["O", 0.3445, 0.3481, 0.8511], ["Dy", 0.9656, 0.1728, 0.9301], ["O", 0.7376, 0.9044, 0.8114], ["O", 0.1781, 0.693, 0.751], ["Dy", 0.6345, 0.166, 0.6762], ["Dy", 0.4517, 0.0909, 0.8086], ["Dy", 0.2655, 0.6104, 0.7904], ["O", 0.5799, 0.2661, 0.8964], ["O", 0.3107, 0.4193, 0.7779], ["O", 0.052, 0.7855, 0.8599], ["O", 0.7748, 0.7153, 0.7107], ["O", 0.3477, 0.178, 0.6434], ["O", 0.146, 0.3402, 0.9607], ["Dy", 0.4135, 0.2451, 0.7409], ["Ga", 0.6843, 0.9216, 0.8895], ["Dy", 0.2678, 0.0178, 0.6766], ["O", 0.5181, 0.508, 0.6464], ["O", 0.3251, 0.6543, 0.6452], ["O", 0.2278, 0.0552, 0.8226], ["Dy", 0.7267, 0.519, 0.6791], ["Ga", 0.0885, 0.0244, 0.7968], ["Dy", 0.4641, 0.1239, 0.9346], ["O", 0.5313, 0.8348, 0.8619], ["O", 0.678, 0.8408, 0.6457], ["O", 0.0248, 0.155, 0.8129], ["O", 0.9201, 0.3747, 0.9135], ["O", 0.8054, 0.1551, 0.644], ["O", 0.8393, 0.6846, 0.6452], ["Ga", 0.5938, 0.6251, 0.7286], ["Ga", 0.8295, 0.1042, 0.8033], ["O", 0.3759, 0.9706, 0.852], ["O", 0.8922, 0.4919, 0.8512], ["Dy", 0.3746, 0.5798, 0.87], ["O", 0.1862, 0.3403, 0.6433], ["O", 0.851, 0.6038, 0.9121], ["O", 0.5418, 0.9529, 0.9116], ["O", 0.0184, 0.0265, 0.6438], ["Ga", 0.8441, 0.4617, 0.9386], ["Ga", 0.7629, 0.7587, 0.7934], ["O", 0.9225, 0.072, 0.7038], ["Dy", 0.9882, 0.4484, 0.7359], ["O", 0.2725, 0.9603, 0.905], ["O", 0.8267, 0.2645, 0.7065], ["O", 0.8262, 0.1621, 0.9629], ["Ga", 0.1652, 0.2395, 0.8684], ["Ga", 0.543, 0.8297, 0.8211], ["Dy", 0.8122, 0.6661, 0.8675], ["O", 0.8357, 0.683, 0.9632], ["O", 0.7369, 0.6128, 0.8191], ["O", 0.611, 0.6497, 0.7684], ["Ga", 0.2049, 0.9761, 0.8634], ["Ga", 0.4914, 0.8205, 0.945], ["O", 0.992, 0.4694, 0.6439], ["O", 0.4942, 0.9817, 0.9655], ["O", 0.7319, 0.1875, 0.8192], ["O", 0.4477, 0.6658, 0.9162], ["Dy", 0.0324, 0.8478, 0.9325], ["O", 0.1392, 0.4554, 0.6985], ["O", 0.3344, 0.1637, 0.963], ["O", 0.1595, 0.8293, 0.6442], ["O", 0.2256, 0.6784, 0.8904], ["O", 0.3121, 0.8374, 0.6944], ["O", 0.1644, 0.8333, 0.9638], ["O", 0.1436, 0.14, 0.761], ["O", 0.2456, 0.221, 0.7032], ["Dy", 0.4906, 0.4537, 0.8071], ["O", 0.4618, 0.6504, 0.7073], ["O", 0.4506, 0.8711, 0.7915], ["O", 0.2002, 0.5943, 0.835], ["O", 0.8656, 0.5255, 0.7626], ["Dy", 0.6403, 0.6323, 0.9317], ["O", 0.5755, 0.5377, 0.8817], ["Ga", 0.0869, 0.6299, 0.8592], ["Dy", 0.1327, 0.6432, 0.674], ["Dy", 0.9778, 0.7327, 0.7404], ["O", 0.5766, 0.3163, 0.8363], ["O", 0.8651, 0.135, 0.763], ["Dy", 0.9972, 0.2702, 0.6705], ["O", 0.9411, 0.5828, 0.7019], ["O", 0.9972, 0.0047, 0.9597], ["O", 0.5554, 0.318, 0.7802], ["O", 0.4958, 0.4924, 0.9636], ["O", 0.5384, 0.443, 0.7111], ["O", 0.4626, 0.1326, 0.7064], ["O", 0.069, 0.9191, 0.707], ["Dy", 0.3891, 0.896, 0.74], ["Dy", 0.1794, 0.5261, 0.9315], ["O", 0.6734, 0.3428, 0.6458], ["Ga", 0.5091, 0.3491, 0.8709], ["Dy", 0.8676, 0.8727, 0.6739], ["O", 0.4936, 0.9949, 0.6451], ["O", 0.005, 0.5195, 0.9636]]}, "structure_after_r2scan": {"lattice_angstrom": [[9.228, 5.328, 0.0], [-9.228, 5.328, 0.0], [0.0, 0.0, 45.073]], "sites_fractional": [["Si", 0.9973, 0.4909, 0.6084], ["Si", 0.1651, 0.8306, 0.6084], ["Si", 0.007, 0.0068, 0.6079], ["Si", 0.1738, 0.3334, 0.6071], ["Si", 0.3322, 0.661, 0.6083], ["Si", 0.338, 0.1692, 0.6083], ["Si", 0.5059, 0.5013, 0.6095], ["Si", 0.6711, 0.8334, 0.6086], ["Si", 0.4966, 0.9965, 0.6084], ["Si", 0.6671, 0.3344, 0.6088], ["Si", 0.8369, 0.6698, 0.6085], ["Si", 0.8266, 0.1608, 0.6078], ["C", 0.1651, 0.6624, 0.595], ["C", 0.3324, 0.9979, 0.5946], ["C", 0.1719, 0.1682, 0.5934], ["C", 0.3383, 0.5005, 0.5941], ["C", 0.5009, 0.8312, 0.5954], ["C", 0.5035, 0.3352, 0.5944], ["C", 0.6699, 0.6675, 0.5946], ["C", 0.835, 0.9996, 0.5943], ["C", 0.6633, 0.1655, 0.5945], ["C", 0.8348, 0.5004, 0.5952], ["C", 0.0018, 0.8354, 0.5945], ["C", 0.9997, 0.3272, 0.5945], ["Si", 0.1662, 0.6657, 0.5526], ["Si", 0.3331, 0.9996, 0.5525], ["Si", 0.1676, 0.1668, 0.552], ["Si", 0.3346, 0.5001, 0.5523], ["Si", 0.5001, 0.8328, 0.5527], ["Si", 0.5007, 0.3338, 0.5525], ["Si", 0.6671, 0.6667, 0.5525], ["Si", 0.8337, 0.9998, 0.5523], ["Si", 0.6655, 0.1665, 0.5523], ["Si", 0.8333, 0.5002, 0.5526], ["Si", 0.0002, 0.8338, 0.5524], ["Si", 0.9998, 0.3318, 0.5523], ["C", 0.1667, 0.5, 0.5383], ["C", 0.3333, 0.8333, 0.5383], ["C", 0.1667, 1.0, 0.5383], ["C", 0.3333, 0.3333, 0.5383], ["C", 0.5, 0.6667, 0.5383], ["C", 0.5, 0.1667, 0.5383], ["C", 0.6667, 0.5, 0.5383], ["C", 0.8333, 0.8333, 0.5383], ["C", 0.6667, 1.0, 0.5383], ["C", 0.8333, 0.3333, 0.5383], ["C", 0.0, 0.6667, 0.5383], ["C", 0.0, 0.1667, 0.5383], ["Si", 0.1667, 0.5, 0.4963], ["Si", 0.3333, 0.8333, 0.4963], ["Si", 0.1667, 1.0, 0.4963], ["Si", 0.3333, 0.3333, 0.4963], ["Si", 0.5, 0.6667, 0.4963], ["Si", 0.5, 0.1667, 0.4963], ["Si", 0.6667, 0.5, 0.4963], ["Si", 0.8333, 0.8333, 0.4963], ["Si", 0.6667, 1.0, 0.4963], ["Si", 0.8333, 0.3333, 0.4963], ["Si", 0.0, 0.6667, 0.4963], ["Si", 0.0, 0.1667, 0.4963], ["C", 0.1667, 0.6667, 0.4823], ["C", 0.3333, 0.0, 0.4823], ["C", 0.1667, 0.1667, 0.4823], ["C", 0.3333, 0.5, 0.4823], ["C", 0.5, 0.8333, 0.4823], ["C", 0.5, 0.3333, 0.4823], ["C", 0.6667, 0.6667, 0.4823], ["C", 0.8333, 0.0, 0.4823], ["C", 0.6667, 0.1667, 0.4823], ["C", 0.8333, 0.5, 0.4823], ["C", 0.0, 0.8333, 0.4823], ["C", 0.0, 0.3333, 0.4823], ["Si", 0.1667, 0.6667, 0.4404], ["Si", 0.3333, 0.0, 0.4404], ["Si", 0.1667, 0.1667, 0.4404], ["Si", 0.3333, 0.5, 0.4404], ["Si", 0.5, 0.8333, 0.4404], ["Si", 0.5, 0.3333, 0.4404], ["Si", 0.6667, 0.6667, 0.4404], ["Si", 0.8333, 0.0, 0.4404], ["Si", 0.6667, 0.1667, 0.4404], ["Si", 0.8333, 0.5, 0.4404], ["Si", 0.0, 0.8333, 0.4404], ["Si", 0.0, 0.3333, 0.4404], ["C", 1.0, 0.5, 0.4266], ["C", 0.1667, 0.8333, 0.4266], ["C", 0.0, 0.0, 0.4266], ["C", 0.1667, 0.3333, 0.4266], ["C", 0.3333, 0.6667, 0.4266], ["C", 0.3333, 0.1667, 0.4266], ["C", 0.5, 0.5, 0.4266], ["C", 0.6667, 0.8333, 0.4266], ["C", 0.5, 1.0, 0.4266], ["C", 0.6667, 0.3333, 0.4266], ["C", 0.8333, 0.6667, 0.4266], ["C", 0.8333, 0.1667, 0.4266], ["Si", 1.0, 0.5, 0.3845], ["Si", 0.1667, 0.8333, 0.3845], ["Si", 0.0, 0.0, 0.3845], ["Si", 0.1667, 0.3333, 0.3845], ["Si", 0.3333, 0.6667, 0.3845], ["Si", 0.3333, 0.1667, 0.3845], ["Si", 0.5, 0.5, 0.3845], ["Si", 0.6667, 0.8333, 0.3845], ["Si", 0.5, 1.0, 0.3845], ["Si", 0.6667, 0.3333, 0.3845], ["Si", 0.8333, 0.6667, 0.3845], ["Si", 0.8333, 0.1667, 0.3845], ["C", 0.1667, 0.6667, 0.3706], ["C", 0.3333, 0.0, 0.3706], ["C", 0.1667, 0.1667, 0.3706], ["C", 0.3333, 0.5, 0.3706], ["C", 0.5, 0.8333, 0.3706], ["C", 0.5, 0.3333, 0.3706], ["C", 0.6667, 0.6667, 0.3706], ["C", 0.8333, 0.0, 0.3706], ["C", 0.6667, 0.1667, 0.3706], ["C", 0.8333, 0.5, 0.3706], ["C", 0.0, 0.8333, 0.3706], ["C", 0.0, 0.3333, 0.3706], ["H", 0.1667, 0.6667, 0.3468], ["H", 0.3333, 0.0, 0.3468], ["H", 0.1667, 0.1667, 0.3468], ["H", 0.3333, 0.5, 0.3468], ["H", 0.5, 0.8333, 0.3468], ["H", 0.5, 0.3333, 0.3468], ["H", 0.6667, 0.6667, 0.3468], ["H", 0.8333, 0.0, 0.3468], ["H", 0.6667, 0.1667, 0.3468], ["H", 0.8333, 0.5, 0.3468], ["H", 0.0, 0.8333, 0.3468], ["H", 0.0, 0.3333, 0.3468], ["Si", 0.9997, 0.5037, 0.0004], ["Si", 0.1661, 0.834, 0.0], ["Si", 0.999, 0.0018, 0.9977], ["Si", 0.1622, 0.3347, 0.9979], ["Si", 0.3306, 0.6674, 0.0018], ["Si", 0.3322, 0.1668, 0.999], ["Si", 0.4968, 0.497, 0.9993], ["Si", 0.6644, 0.8305, 0.9999], ["Si", 0.4972, 0.9968, 0.0018], ["Si", 0.6669, 0.3353, 0.9987], ["Si", 0.833, 0.6716, 0.9997], ["Si", 0.829, 0.1653, 0.9992], ["C", 0.165, 0.6675, 0.0146], ["C", 0.3319, 0.0002, 0.0141], ["C", 0.1647, 0.1686, 0.0121], ["C", 0.3299, 0.4987, 0.0131], ["C", 0.4997, 0.8319, 0.0147], ["C", 0.4997, 0.3325, 0.0133], ["C", 0.6644, 0.6655, 0.0138], ["C", 0.8318, 0.9991, 0.0127], ["C", 0.6644, 0.1675, 0.0133], ["C", 0.8321, 0.5023, 0.013], ["C", 0.0, 0.8368, 0.0134], ["C", 0.9968, 0.3339, 0.0131], ["Si", 0.1661, 0.6667, 0.0562], ["Si", 0.3329, 0.0001, 0.0558], ["Si", 0.1661, 0.167, 0.0549], ["Si", 0.3323, 0.499, 0.0554], ["Si", 0.5002, 0.8328, 0.0563], ["Si", 0.5002, 0.3329, 0.0553], ["Si", 0.6663, 0.6664, 0.0556], ["Si", 0.8333, 0.9995, 0.0552], ["Si", 0.6663, 0.1673, 0.0556], ["Si", 0.8327, 0.5002, 0.0555], ["Si", 0.0, 0.8345, 0.0554], ["Si", 0.9996, 0.3333, 0.0554], ["C", 0.1667, 0.5, 0.0697], ["C", 0.3333, 0.8333, 0.0697], ["C", 0.1667, 1.0, 0.0697], ["C", 0.3333, 0.3333, 0.0697], ["C", 0.5, 0.6667, 0.0697], ["C", 0.5, 0.1667, 0.0697], ["C", 0.6667, 0.5, 0.0697], ["C", 0.8333, 0.8333, 0.0697], ["C", 0.6667, 1.0, 0.0697], ["C", 0.8333, 0.3333, 0.0697], ["C", 0.0, 0.6667, 0.0697], ["C", 0.0, 0.1667, 0.0697], ["Si", 0.1667, 0.5, 0.1117], ["Si", 0.3333, 0.8333, 0.1117], ["Si", 0.1667, 1.0, 0.1117], ["Si", 0.3333, 0.3333, 0.1117], ["Si", 0.5, 0.6667, 0.1117], ["Si", 0.5, 0.1667, 0.1117], ["Si", 0.6667, 0.5, 0.1117], ["Si", 0.8333, 0.8333, 0.1117], ["Si", 0.6667, 1.0, 0.1117], ["Si", 0.8333, 0.3333, 0.1117], ["Si", 0.0, 0.6667, 0.1117], ["Si", 0.0, 0.1667, 0.1117], ["C", 0.1667, 0.6667, 0.1257], ["C", 0.3333, 0.0, 0.1257], ["C", 0.1667, 0.1667, 0.1257], ["C", 0.3333, 0.5, 0.1257], ["C", 0.5, 0.8333, 0.1257], ["C", 0.5, 0.3333, 0.1257], ["C", 0.6667, 0.6667, 0.1257], ["C", 0.8333, 0.0, 0.1257], ["C", 0.6667, 0.1667, 0.1257], ["C", 0.8333, 0.5, 0.1257], ["C", 0.0, 0.8333, 0.1257], ["C", 0.0, 0.3333, 0.1257], ["Si", 0.1667, 0.6667, 0.1676], ["Si", 0.3333, 0.0, 0.1676], ["Si", 0.1667, 0.1667, 0.1676], ["Si", 0.3333, 0.5, 0.1676], ["Si", 0.5, 0.8333, 0.1676], ["Si", 0.5, 0.3333, 0.1676], ["Si", 0.6667, 0.6667, 0.1676], ["Si", 0.8333, 0.0, 0.1676], ["Si", 0.6667, 0.1667, 0.1676], ["Si", 0.8333, 0.5, 0.1676], ["Si", 0.0, 0.8333, 0.1676], ["Si", 0.0, 0.3333, 0.1676], ["C", 1.0, 0.5, 0.1814], ["C", 0.1667, 0.8333, 0.1814], ["C", 0.0, 0.0, 0.1814], ["C", 0.1667, 0.3333, 0.1814], ["C", 0.3333, 0.6667, 0.1814], ["C", 0.3333, 0.1667, 0.1814], ["C", 0.5, 0.5, 0.1814], ["C", 0.6667, 0.8333, 0.1814], ["C", 0.5, 1.0, 0.1814], ["C", 0.6667, 0.3333, 0.1814], ["C", 0.8333, 0.6667, 0.1814], ["C", 0.8333, 0.1667, 0.1814], ["Si", 1.0, 0.5, 0.2234], ["Si", 0.1667, 0.8333, 0.2234], ["Si", 0.0, 0.0, 0.2234], ["Si", 0.1667, 0.3333, 0.2234], ["Si", 0.3333, 0.6667, 0.2234], ["Si", 0.3333, 0.1667, 0.2234], ["Si", 0.5, 0.5, 0.2234], ["Si", 0.6667, 0.8333, 0.2234], ["Si", 0.5, 1.0, 0.2234], ["Si", 0.6667, 0.3333, 0.2234], ["Si", 0.8333, 0.6667, 0.2234], ["Si", 0.8333, 0.1667, 0.2234], ["C", 0.1667, 0.6667, 0.2374], ["C", 0.3333, 0.0, 0.2374], ["C", 0.1667, 0.1667, 0.2374], ["C", 0.3333, 0.5, 0.2374], ["C", 0.5, 0.8333, 0.2374], ["C", 0.5, 0.3333, 0.2374], ["C", 0.6667, 0.6667, 0.2374], ["C", 0.8333, 0.0, 0.2374], ["C", 0.6667, 0.1667, 0.2374], ["C", 0.8333, 0.5, 0.2374], ["C", 0.0, 0.8333, 0.2374], ["C", 0.0, 0.3333, 0.2374], ["H", 0.1667, 0.6667, 0.2612], ["H", 0.3333, 0.0, 0.2612], ["H", 0.1667, 0.1667, 0.2612], ["H", 0.3333, 0.5, 0.2612], ["H", 0.5, 0.8333, 0.2612], ["H", 0.5, 0.3333, 0.2612], ["H", 0.6667, 0.6667, 0.2612], ["H", 0.8333, 0.0, 0.2612], ["H", 0.6667, 0.1667, 0.2612], ["H", 0.8333, 0.5, 0.2612], ["H", 0.0, 0.8333, 0.2612], ["H", 0.0, 0.3333, 0.2612], ["O", 0.3286, 0.6773, 0.9651], ["O", 0.4683, 0.6314, 0.8203], ["Ga", 0.381, 0.8752, 0.8866], ["Dy", 0.3551, 0.4288, 0.68], ["O", 0.3383, 0.0329, 0.7654], ["O", 0.961, 0.8498, 0.7798], ["Ga", 0.0899, 0.082, 0.7212], ["Ga", 0.1353, 0.2873, 0.7807], ["Dy", 0.7796, 0.2734, 0.8747], ["Dy", 0.4969, 0.8047, 0.6743], ["Dy", 0.7884, 0.4153, 0.805], ["O", 0.0721, 0.4149, 0.7798], ["Ga", 0.7882, 0.0921, 0.7262], ["O", 0.6138, 0.9644, 0.7113], ["O", 0.8338, 0.1082, 0.8875], ["O", 0.6508, 0.8172, 0.9627], ["O", 0.6764, 0.3376, 0.9609], ["O", 0.1782, 0.377, 0.8932], ["O", 0.1123, 0.0621, 0.8817], ["O", 0.786, 0.8205, 0.8983], ["O", 0.3527, 0.3482, 0.8513], ["Dy", 0.9671, 0.1709, 0.9315], ["O", 0.7485, 0.9028, 0.8093], ["O", 0.1913, 0.6968, 0.7517], ["Dy", 0.6339, 0.1607, 0.6754], ["Dy", 0.4545, 0.0862, 0.8087], ["Dy", 0.2815, 0.6134, 0.7893], ["O", 0.5856, 0.2643, 0.8968], ["O", 0.3283, 0.4133, 0.7773], ["O", 0.0577, 0.7836, 0.8598], ["O", 0.7876, 0.71, 0.7111], ["O", 0.3484, 0.1761, 0.6441], ["O", 0.1466, 0.3397, 0.9609], ["Dy", 0.4188, 0.2421, 0.7414], ["Ga", 0.6908, 0.9201, 0.8894], ["Dy", 0.2721, 0.0097, 0.6762], ["O", 0.519, 0.5075, 0.6457], ["O", 0.3262, 0.6502, 0.6452], ["O", 0.2343, 0.0553, 0.8229], ["Dy", 0.7458, 0.5158, 0.6796], ["Ga", 0.0989, 0.0209, 0.7958], ["Dy", 0.4658, 0.1224, 0.935], ["O", 0.5433, 0.8342, 0.8611], ["O", 0.6811, 0.8387, 0.6456], ["O", 0.0314, 0.1512, 0.8112], ["O", 0.9251, 0.3712, 0.9138], ["O", 0.8041, 0.1507, 0.6443], ["O", 0.8412, 0.6812, 0.6456], ["Ga", 0.6049, 0.6158, 0.7278], ["Ga", 0.838, 0.1045, 0.8026], ["O", 0.3813, 0.9698, 0.8524], ["O", 0.9004, 0.4894, 0.852], ["Dy", 0.3821, 0.5814, 0.8696], ["O", 0.1878, 0.3389, 0.6434], ["O", 0.8525, 0.5988, 0.9125], ["O", 0.5457, 0.9497, 0.9113], ["O", 0.0176, 0.0246, 0.6442], ["Ga", 0.8459, 0.456, 0.9386], ["Ga", 0.7724, 0.7524, 0.7927], ["O", 0.9268, 0.0706, 0.7045], ["Dy", 0.9909, 0.4372, 0.7363], ["O", 0.2757, 0.9586, 0.9052], ["O", 0.8268, 0.2627, 0.7055], ["O", 0.825, 0.1602, 0.9632], ["Ga", 0.1773, 0.2408, 0.8698], ["Ga", 0.556, 0.8301, 0.8204], ["Dy", 0.8189, 0.6644, 0.8683], ["O", 0.8368, 0.6852, 0.9633], ["O", 0.7457, 0.6095, 0.8193], ["O", 0.6214, 0.6404, 0.7679], ["Ga", 0.2092, 0.974, 0.8638], ["Ga", 0.4941, 0.8188, 0.945], ["O", 0.9886, 0.4658, 0.6446], ["O", 0.4948, 0.9799, 0.9653], ["O", 0.7481, 0.1879, 0.822], ["O", 0.453, 0.6651, 0.9158], ["Dy", 0.0299, 0.8465, 0.9333], ["O", 0.1435, 0.4484, 0.6989], ["O", 0.3362, 0.1624, 0.9631], ["O", 0.1593, 0.8235, 0.6448], ["O", 0.2321, 0.6768, 0.8897], ["O", 0.3172, 0.8301, 0.6947], ["O", 0.1637, 0.8325, 0.964], ["O", 0.1416, 0.135, 0.7602], ["O", 0.2549, 0.2168, 0.7035], ["Dy", 0.5032, 0.4514, 0.8077], ["O", 0.4733, 0.641, 0.7062], ["O", 0.4641, 0.8776, 0.7916], ["O", 0.2113, 0.5979, 0.8338], ["O", 0.8793, 0.5241, 0.7638], ["Dy", 0.6428, 0.6298, 0.932], ["O", 0.581, 0.5368, 0.8819], ["Ga", 0.0953, 0.6298, 0.8581], ["Dy", 0.1397, 0.6369, 0.674], ["Dy", 0.9975, 0.7316, 0.7412], ["O", 0.5854, 0.3154, 0.8367], ["O", 0.8517, 0.1535, 0.7629], ["Dy", 0.9989, 0.2662, 0.6701], ["O", 0.9535, 0.5789, 0.7034], ["O", 0.9978, 0.0045, 0.9602], ["O", 0.5644, 0.3087, 0.7809], ["O", 0.4961, 0.4923, 0.9637], ["O", 0.5518, 0.4335, 0.7105], ["O", 0.4626, 0.1175, 0.7085], ["O", 0.0755, 0.9151, 0.7066], ["Dy", 0.399, 0.9029, 0.7395], ["Dy", 0.1815, 0.5241, 0.9316], ["O", 0.6723, 0.3386, 0.646], ["Ga", 0.518, 0.349, 0.8711], ["Dy", 0.8663, 0.8673, 0.6736], ["O", 0.4897, 0.9892, 0.6455], ["O", 0.0068, 0.5183, 0.9635]]}, "definitions": "The barrier for holes is the channel's valence edge less the insulator's, and that for electrons is the insulator's conduction edge less the channel's. By our own rule, the glass's valence edge passes over one filled level for every 20 anions, which in oxides usually puts it 0.2 to 0.7 eV under the highest, and with nitrogen can put it further. Its conduction edge passes over up to as many empty levels that are spread over fewer than ten atoms.", "run_times": ["r²SCAN and HSE06 on the channel's crystal in our DFT code (8 atoms): 8 s on 16 vCPUs (Intel Xeon).", "melt, quench and vibrations of the glass with PET-MAD, 6 runs (105 atoms): 1,174 to 2,427 s each on 4 vCPUs (AMD EPYC, Intel Xeon).", "r²SCAN relaxation of the glass in our DFT code, 6 runs (105 atoms): 135 to 325 s each on 16 vCPUs (AMD EPYC, Intel Xeon).", "levels of the glass in our DFT code, once with HSE06 and twice with dielectric-dependent PBE0, 6 runs (105 atoms): 336 to 485 s each on 16 vCPUs (AMD EPYC, Intel Xeon).", "melt and quench of the insulator on the channel with PET-MAD, 10 runs (280 atoms): 1,109 to 2,265 s each on 16 vCPUs (AMD EPYC).", "r²SCAN relaxation of the stack in our DFT code, 10 runs (376 atoms): 251 to 474 s each on 16 vCPUs (AMD EPYC, Intel Xeon)."]}